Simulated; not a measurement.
{"material": "Dy on InGaAs₂(001)", "family": "semiconductors under one contact", "design": {"semiconductor": "InGaAs2", "face": "(001)", "contact": "Dy"}, "name": "Dy on InGaAs₂(001)", "semiconductor": "InGaAs2", "semiconductor_face": "(001)", "contact": "Dy", "contact_structure": "hcp", "contact_space_group": "P6_3/mmc", "spin": "none, so any magnetic order is left out", "terminating_element": null, "segregated_element": null, "method": "Periodic cells of alternating semiconductor and contact, each with two interfaces and its own orientation of the contact, which takes the strain. The learned potential PET-MAD chose each cell's endings and arrangement. Our DFT code then relaxed all but the semiconductor's middle in r²SCAN (PAW, 480 eV). A barrier joins r²SCAN's Fermi level to the bulk's HSE06 band edges through the electrostatic potential in that middle, with spin–orbit coupling in the valence edge. It and the interface energy are means of the cell's two interfaces. The interface energy is against the bulk semiconductor and the strained contact, whose strain energy is the learned potential's, at the chemical potentials given, which are in the middle of any range that is left free, and against the pure element for any added atoms. That with no reservoir has each cell at the potentials that favour it least, of those that the two crystals allow with the difference between the two mixed elements held as given. A relaxation has settled once its forces are under 0.12 eV/Å and the next step promises under 0.03 eV, or once they are under 0.35 eV/Å and two steps have gained under 0.03 eV.", "check_against_measurements": {"summary": "The calculated electron barriers were compared with 84 published values, for cleanly laid metals and a few silicides on 16 semiconductors, and their difference between two semiconductors under one contact was 0.42 eV off (root mean square), or 0.38 eV without two partly finished cases. Diamond, SiC, GaN and ZnO were then set aside, as their barriers had been 0.6 to 1.2 eV off in separate checks of changing the contact, and on the other eleven it was 0.30 eV off, against 0.58 eV for predicting none, with barriers that were 0.16 eV too low on average, and nearly 0.4 eV on ZnS, ZnTe and CdTe. The difference between two contacts on one III–V crystal was worse than predicting none, and so was that between two nitrides or other such compounds on Si or Ge. On Ge, counting a later comparison, six of the seven contacts that were calculated under 0.35 eV measure 0.49 to 0.60. The ordered alloys, InAs, GaSb, AlSb, AlP, BP, BAs, BeTe, CdSe, the polar faces of CdS, compound contacts on any of these but Si and Ge, hole barriers, interface energies and the effect of changing the face are unchecked.", "properties": {"electron barrier": {"bar": "missed, with an error in a change of 0.42 eV, against a bar of 0.40 and 1.50 for predicting no change, once two partly finished cases are counted", "least_change_taken_as_resolved": "0.45 eV"}}, "failed": {"a barrier's change between two contacts on one III–V crystal": "an error in a change of 0.22 eV, against a bar of 0.40 and 0.17 for predicting no change", "a barrier's change between two nitrides or other such compounds on Si or Ge": "an error in a change of 0.36 eV, against a bar of 0.40 and 0.26 for predicting no change"}}, "known_limit": "Where our DFT code holds a lanthanide's 4f shell in the core, it uses pslibrary's PAW files with an added f projector. That projector was set by agreement with VASP, so a repeat in VASP isn't wholly independent.", "notes": ["arsenic's chemical potential is against its layers as r²SCAN relaxed them, which lie much further apart than in grey arsenic", "the 4f electrons of Dy are held in the core, as for a trivalent atom", "every interface is clean and at 0 K; the search lets the outer 3 to 4 Å of each crystal mix, which for a reactive metal can take up most or all of the contact, as that may be only 11 Å thick", "the search is short and can miss the lowest arrangement, and the barriers have no image lowering or band bending", "the k-mesh is shifted to leave out the zone's centre, so states at a band's very edge aren't sampled; a negative barrier means that the Fermi level lies in the band, and its size is rough", "VASP supplied the band edges' small steps from the k-mesh to the true extrema, and the spin–orbit shift", "the learned potential was given Y in place of Dy", "the two mixed elements' chemical potentials differ as the energies of formation of InAs and GaAs do, or as nearly as the contact allows", "InGaAs₂ is an ordered crystal, which stands for the alloy with equal parts"], "caution": "Some of these results are doubtful; see the notes after them.", "electron_barrier_eV": -0.23, "hole_barrier_eV": 0.75, "hse06_band_gap_eV": 0.52, "interface_energy_J_per_m2": -3.67, "interface_energy_with_no_reservoir_J_per_m2": -3.43, "values_are": "means over the cells", "cells_without_a_result": 0, "barrier_standard_error_eV": 0.17, "barrier_standard_error_is": "from the difference between a cell's two interfaces", "chemical_potentials_against_the_elements_eV": {"In": -0.36, "Ga": -0.49, "As": -0.36, "Dy": 0.0}, "cells": [{"contact_face": "(0001)", "contact_strains_percent": [-2.9, -6.6], "area_angstrom2": 51.8, "formula": "As27Dy31Ga11In12", "electron_barrier_eV": -0.07, "hole_barrier_eV": 0.59, "interface_energy_J_per_m2": -3.84, "rough_electron_barriers_at_the_semiconductors_upper_and_lower_faces_from_the_field_in_its_middle_eV": [-0.33, 0.18], "depth_of_the_deepest_atom_whose_bonding_differs_from_the_bulks_angstrom": 4.2, "k_mesh": [6, 4, 1], "largest_force_eV_per_angstrom": 0.056, "relaxation_settled": true, "thickest_mixed_layer_angstrom": 6.9, "contact_atoms": 31, "contact_atoms_over_3.6_angstrom_from_the_semiconductors": 7, "structure_from_the_learned_potential": {"lattice_angstrom": [[4.154, 4.154, 0.0], [-8.308, 4.154, 0.0], [-2.794, 3.508, 41.85]], "species": ["Dy", "Dy", "Dy", "Dy", "Dy", "As", "As", "As", "Dy", "Dy", "Dy", "Dy", "As", "Dy", "Dy", "As", "In", "As", "In", "In", "Ga", "Ga", "Ga", "As", "As", "As", "In", "In", "In", "As", "As", "As", "Ga", "Ga", "Ga", "As", "As", "As", "In", "In", "In", "As", "As", "As", "Ga", "Ga", "Ga", "As", "As", "As", "In", "In", "In", "As", "As", "As", "Dy", "Dy", "Ga", "Dy", "Dy", "Dy", "As", "As", "As", "Dy", "Dy", "Dy", "Dy", "Dy", "Ga", "Dy", "Dy", "Dy", "Dy", "Dy", "Dy", "Dy", "Dy", "Dy", "Dy"], "cartesian_positions_angstrom": [[-1.323, 6.589, -17.07], [0.349, 1.002, -16.861], [-2.154, 3.331, -16.946], [1.369, 4.127, -17.092], [-4.601, 5.731, -16.878], [-2.254, 5.469, -14.46], [1.994, 1.401, -14.305], [-2.106, 1.388, -14.546], [-4.311, 3.448, -13.998], [-0.09, 3.448, -14.035], [4.095, 3.432, -13.832], [-2.169, 5.402, -11.239], [-4.35, 3.382, -11.213], [2.128, 1.486, -11.292], [-2.326, 1.453, -11.617], [-0.091, 3.411, -11.276], [4.058, 3.726, -10.697], [-3.898, 5.975, -8.86], [-0.679, 1.992, -8.935], [0.503, 6.231, -8.763], [-4.215, 4.116, -7.231], [0.072, -0.3, -7.412], [-0.053, 4.023, -7.296], [-6.276, 4.164, -5.932], [2.106, 4.125, -6.013], [-2.094, 4.17, -5.896], [-2.077, 6.231, -4.323], [2.077, 2.077, -4.323], [-2.077, 2.077, -4.323], [0.0, 6.231, -2.726], [-4.154, 6.231, -2.726], [0.0, 2.077, -2.726], [-4.154, 4.154, -1.363], [0.0, 0.0, -1.363], [0.0, 4.154, -1.363], [-6.231, 4.154, 0.0], [2.077, 4.154, 0.0], [-2.077, 4.154, 0.0], [-2.077, 6.231, 1.597], [2.077, 2.077, 1.597], [-2.077, 2.077, 1.597], [0.0, 6.231, 3.195], [-4.154, 6.231, 3.195], [0.0, 2.077, 3.195], [-4.154, 4.154, 4.557], [0.0, 0.0, 4.557], [0.0, 4.154, 4.557], [-6.247, 4.19, 5.899], [2.115, 4.022, 5.998], [-2.09, 4.333, 5.954], [-2.048, 2.129, 7.263], [-2.127, 6.486, 7.697], [-6.102, 6.035, 7.695], [0.253, 6.165, 9.226], [-0.135, 2.335, 9.193], [-3.034, 7.4, 10.325], [-2.086, 4.363, 9.873], [2.304, 4.129, 9.835], [-4.946, 5.4, 10.094], [-0.564, 7.03, 11.84], [-4.087, 6.337, 12.787], [0.677, 1.566, 11.869], [-1.911, 4.405, 12.691], [2.062, 4.133, 12.641], [-6.119, 4.335, 13.938], [-1.382, 5.799, 15.238], [1.493, 2.873, 15.242], [-2.055, 2.173, 14.394], [-4.208, 4.568, 16.165], [-3.838, 8.322, 16.148], [-1.034, 3.286, 16.793], [-5.036, 6.681, 18.858], [-1.721, 7.543, 18.885], [0.993, 5.269, 17.963], [-0.02, 1.796, 19.141], [-2.453, 4.247, 19.183], [-3.458, 8.2, 21.94], [-4.362, 4.979, 21.942], [-1.876, 2.435, 22.08], [1.491, 3.315, 21.834], [-0.929, 5.716, 21.856]]}, "structure_relaxed_in_r2scan": {"lattice_angstrom": [[4.154, 4.154, 0.0], [-8.308, 4.154, 0.0], [-2.748, 3.603, 41.591]], "species": ["Dy", "Dy", "Dy", "Dy", "Dy", "As", "As", "As", "Dy", "Dy", "Dy", "Dy", "As", "Dy", "Dy", "As", "In", "As", "In", "In", "Ga", "Ga", "Ga", "As", "As", "As", "In", "In", "In", "As", "As", "As", "Ga", "Ga", "Ga", "As", "As", "As", "In", "In", "In", "As", "As", "As", "Ga", "Ga", "Ga", "As", "As", "As", "In", "In", "In", "As", "As", "As", "Dy", "Dy", "Ga", "Dy", "Dy", "Dy", "As", "As", "As", "Dy", "Dy", "Dy", "Dy", "Dy", "Ga", "Dy", "Dy", "Dy", "Dy", "Dy", "Dy", "Dy", "Dy", "Dy", "Dy"], "cartesian_positions_angstrom": [[-1.237, 6.568, -17.111], [0.364, 0.99, -16.905], [-2.145, 3.323, -16.928], [1.411, 4.06, -16.988], [-4.559, 5.727, -16.906], [-2.286, 5.532, -14.427], [1.954, 1.472, -14.335], [-2.168, 1.447, -14.493], [-4.358, 3.504, -14.005], [-0.134, 3.503, -14.04], [4.029, 3.475, -13.885], [-2.178, 5.515, -11.263], [-4.329, 3.474, -11.239], [2.074, 1.546, -11.297], [-2.336, 1.487, -11.602], [-0.155, 3.492, -11.293], [4.066, 3.733, -10.808], [-3.905, 6.044, -8.855], [-0.638, 1.915, -8.956], [0.498, 6.202, -8.802], [-4.21, 4.092, -7.275], [0.076, -0.324, -7.328], [-0.065, 4.001, -7.328], [-6.248, 4.158, -5.916], [2.095, 4.122, -5.997], [-2.111, 4.171, -5.899], [-2.077, 6.231, -4.323], [2.077, 2.077, -4.323], [-2.077, 2.077, -4.323], [0.0, 6.231, -2.726], [-4.154, 6.231, -2.726], [0.0, 2.077, -2.726], [-4.154, 4.154, -1.363], [0.0, 0.0, -1.363], [0.0, 4.154, -1.363], [-6.231, 4.154, 0.0], [2.077, 4.154, 0.0], [-2.077, 4.154, 0.0], [-2.077, 6.231, 1.597], [2.077, 2.077, 1.597], [-2.077, 2.077, 1.597], [0.0, 6.231, 3.195], [-4.154, 6.231, 3.195], [0.0, 2.077, 3.195], [-4.154, 4.154, 4.557], [0.0, 0.0, 4.557], [0.0, 4.154, 4.557], [-6.238, 4.178, 5.897], [2.11, 4.037, 6.008], [-2.083, 4.302, 5.902], [-2.063, 2.144, 7.318], [-2.14, 6.446, 7.684], [-6.123, 6.03, 7.72], [0.272, 6.164, 9.305], [-0.171, 2.383, 9.258], [-3.028, 7.482, 10.356], [-2.167, 4.418, 9.888], [2.334, 4.112, 9.89], [-5.191, 5.356, 10.227], [-0.563, 7.007, 11.866], [-4.074, 6.346, 12.753], [0.548, 1.701, 11.976], [-1.848, 4.412, 12.722], [2.105, 4.189, 12.754], [-6.158, 4.378, 13.921], [-1.441, 5.843, 15.286], [1.471, 2.855, 15.33], [-2.14, 2.236, 14.464], [-4.237, 4.608, 16.108], [-3.92, 8.323, 16.067], [-1.032, 3.373, 16.816], [-5.087, 6.629, 18.738], [-1.78, 7.484, 18.723], [0.995, 5.245, 18.047], [-0.016, 1.782, 19.058], [-2.554, 4.274, 19.103], [-3.378, 8.221, 21.779], [-4.347, 5.044, 21.862], [-1.83, 2.483, 21.857], [1.562, 3.425, 21.635], [-0.866, 5.788, 21.695]]}}, {"contact_face": "(10-10)", "contact_strains_percent": [2.3, -0.3], "area_angstrom2": 103.5, "formula": "As55Dy43Ga23In23", "electron_barrier_eV": -0.38, "hole_barrier_eV": 0.9, "interface_energy_J_per_m2": -3.51, "rough_electron_barriers_at_the_semiconductors_upper_and_lower_faces_from_the_field_in_its_middle_eV": [-0.14, -0.62], "depth_of_the_deepest_atom_whose_bonding_differs_from_the_bulks_angstrom": 4.4, "k_mesh": [4, 2, 1], "largest_force_eV_per_angstrom": 0.057, "relaxation_settled": true, "thickest_mixed_layer_angstrom": 6.7, "contact_atoms": 43, "contact_atoms_over_3.6_angstrom_from_the_semiconductors": 0, "structure_from_the_learned_potential": {"lattice_angstrom": [[4.154, 8.308, 0.0], [-8.308, 8.308, 0.0], [-3.335, 4.366, 36.91]], "species": ["As", "Dy", "As", "As", "Dy", "Dy", "Dy", "As", "In", "Dy", "Dy", "Dy", "As", "As", "Dy", "In", "As", "Dy", "Dy", "In", "In", "In", "As", "Dy", "Dy", "Dy", "Dy", "As", "As", "As", "As", "As", "Ga", "Ga", "Ga", "Ga", "Ga", "Ga", "As", "As", "As", "As", "As", "As", "In", "In", "In", "In", "In", "In", "As", "As", "As", "As", "As", "As", "Ga", "Ga", "Ga", "Ga", "Ga", "Ga", "As", "As", "As", "As", "As", "As", "In", "In", "In", "In", "In", "In", "As", "As", "As", "As", "As", "As", "Ga", "Ga", "Ga", "Ga", "Ga", "Ga", "As", "As", "As", "As", "As", "As", "In", "In", "In", "In", "In", "In", "As", "As", "As", "As", "Dy", "Dy", "Dy", "As", "Dy", "Dy", "Dy", "As", "Ga", "Ga", "As", "Ga", "Dy", "Ga", "Dy", "Dy", "Dy", "Dy", "As", "Dy", "As", "As", "As", "As", "Dy", "Dy", "Ga", "Dy", "Dy", "Dy", "Dy", "Dy", "Dy", "Dy", "Dy", "Dy", "Dy", "Dy", "Dy", "Dy", "Dy", "Dy"], "cartesian_positions_angstrom": [[0.202, 10.941, -15.813], [-2.897, 10.456, -15.118], [-0.146, 6.613, -15.02], [-0.666, 0.264, -14.971], [-1.17, 3.883, -14.539], [2.67, 5.915, -14.506], [-5.988, 7.798, -14.805], [-2.879, 13.366, -14.691], [-6.085, 11.046, -14.564], [0.753, 8.984, -13.635], [-2.647, 7.231, -13.189], [-0.492, 12.388, -13.193], [-1.739, 9.825, -12.688], [-2.237, 2.662, -12.148], [0.26, 1.196, -12.257], [1.822, 4.081, -12.104], [-5.625, 7.68, -12.024], [-3.485, 13.972, -11.65], [-4.366, 10.232, -11.75], [0.07, 6.304, -11.876], [-1.795, 11.357, -10.22], [-2.463, 7.291, -9.994], [0.098, 1.543, -9.275], [-1.851, 3.867, -9.695], [-5.944, 7.922, -9.189], [1.989, 8.155, -9.912], [1.877, 3.97, -9.116], [-4.446, 5.343, -9.488], [-4.271, 14.501, -8.898], [-4.132, 10.463, -8.833], [-0.079, 6.28, -8.788], [0.187, 10.215, -8.776], [-0.088, 12.302, -7.416], [-3.726, 8.311, -7.482], [-4.056, 12.518, -7.322], [-0.028, -0.081, -7.293], [-0.156, 4.143, -7.2], [0.013, 8.277, -7.268], [-2.058, 12.451, -5.941], [-6.132, 8.277, -6.049], [2.069, 4.149, -5.957], [2.104, 8.299, -5.934], [-2.228, 4.166, -5.928], [-1.96, 8.324, -5.861], [-2.077, 10.385, -4.323], [-2.077, 14.54, -4.323], [-6.231, 10.385, -4.323], [2.077, 6.231, -4.323], [2.077, 10.385, -4.323], [-2.077, 6.231, -4.323], [0.0, 10.385, -2.726], [-4.154, 6.231, -2.726], [-4.154, 10.385, -2.726], [-4.154, 14.54, -2.726], [0.0, 2.077, -2.726], [0.0, 6.231, -2.726], [0.0, 12.462, -1.363], [-4.154, 8.308, -1.363], [-4.154, 12.462, -1.363], [0.0, 0.0, -1.363], [0.0, 4.154, -1.363], [0.0, 8.308, -1.363], [-2.077, 12.462, 0.0], [-6.231, 8.308, 0.0], [2.077, 4.154, 0.0], [2.077, 8.308, 0.0], [-2.077, 4.154, 0.0], [-2.077, 8.308, 0.0], [-2.077, 10.385, 1.597], [-2.077, 14.54, 1.597], [-6.231, 10.385, 1.597], [2.077, 6.231, 1.597], [2.077, 10.385, 1.597], [-2.077, 6.231, 1.597], [0.0, 10.385, 3.195], [-4.154, 6.231, 3.195], [-4.154, 10.385, 3.195], [-4.154, 14.54, 3.195], [0.0, 2.077, 3.195], [0.0, 6.231, 3.195], [0.0, 12.462, 4.557], [-4.154, 8.308, 4.557], [-4.154, 12.462, 4.557], [0.0, 0.0, 4.557], [0.0, 4.154, 4.557], [0.0, 8.308, 4.557], [-2.085, 12.363, 5.936], [-6.235, 8.307, 5.956], [2.09, 4.044, 5.975], [2.102, 8.43, 5.989], [-2.09, 4.117, 5.939], [-2.088, 8.339, 5.915], [2.33, 6.225, 7.346], [-6.136, 6.173, 7.45], [-2.157, 6.253, 7.452], [1.482, 10.508, 7.672], [-1.688, 10.29, 7.618], [-6.269, 10.294, 7.662], [0.105, 6.314, 8.961], [-4.112, 10.284, 9.307], [-3.991, 14.557, 9.336], [-4.081, 6.117, 9.417], [2.056, 8.389, 9.926], [-2.074, 12.289, 10.11], [-6.096, 12.593, 10.148], [0.091, 2.061, 10.083], [-6.151, 8.242, 10.418], [-2.121, 3.996, 10.386], [-2.575, 8.469, 11.209], [-0.159, 10.348, 11.213], [-0.254, 6.101, 11.404], [-4.768, 10.549, 11.958], [2.081, 6.565, 12.075], [-4.904, 5.865, 12.304], [0.562, 2.893, 12.979], [-3.575, 3.605, 13.118], [0.779, 8.793, 13.436], [-2.403, 11.47, 13.575], [-1.946, 5.891, 13.598], [-4.937, 8.279, 14.227], [-2.038, 8.648, 14.243], [-5.448, 14.004, 14.635], [-0.678, 0.908, 14.585], [-5.243, 11.135, 14.626], [-2.608, 14.223, 14.346], [0.147, 4.977, 15.485], [-2.06, 3.24, 15.724], [-0.868, 10.123, 16.511], [-3.25, 15.356, 16.544], [-7.153, 10.305, 16.598], [-1.862, 7.017, 16.759], [-3.77, 11.83, 16.971], [2.122, 8.391, 16.921], [-4.881, 5.212, 16.458], [0.141, 4.742, 18.507], [-2.712, 9.518, 19.469], [-4.809, 14.429, 18.783], [1.09, 11.356, 19.11], [-5.586, 7.896, 18.679], [-5.674, 11.285, 20.108], [0.28, 8.113, 19.644], [-1.986, 12.816, 19.938], [-0.252, 1.08, 19.981], [-2.788, 6.201, 19.914]]}, "structure_relaxed_in_r2scan": {"lattice_angstrom": [[4.154, 8.308, 0.0], [-8.308, 8.308, 0.0], [-3.255, 4.508, 36.708]], "species": ["As", "Dy", "As", "As", "Dy", "Dy", "Dy", "As", "In", "Dy", "Dy", "Dy", "As", "As", "Dy", "In", "As", "Dy", "Dy", "In", "In", "In", "As", "Dy", "Dy", "Dy", "Dy", "As", "As", "As", "As", "As", "Ga", "Ga", "Ga", "Ga", "Ga", "Ga", "As", "As", "As", "As", "As", "As", "In", "In", "In", "In", "In", "In", "As", "As", "As", "As", "As", "As", "Ga", "Ga", "Ga", "Ga", "Ga", "Ga", "As", "As", "As", "As", "As", "As", "In", "In", "In", "In", "In", "In", "As", "As", "As", "As", "As", "As", "Ga", "Ga", "Ga", "Ga", "Ga", "Ga", "As", "As", "As", "As", "As", "As", "In", "In", "In", "In", "In", "In", "As", "As", "As", "As", "Dy", "Dy", "Dy", "As", "Dy", "Dy", "Dy", "As", "Ga", "Ga", "As", "Ga", "Dy", "Ga", "Dy", "Dy", "Dy", "Dy", "As", "Dy", "As", "As", "As", "As", "Dy", "Dy", "Ga", "Dy", "Dy", "Dy", "Dy", "Dy", "Dy", "Dy", "Dy", "Dy", "Dy", "Dy", "Dy", "Dy", "Dy", "Dy"], "cartesian_positions_angstrom": [[0.142, 10.789, -15.763], [-2.932, 10.447, -15.086], [-0.182, 6.456, -14.857], [-0.688, 0.245, -14.922], [-1.269, 3.676, -14.673], [2.607, 5.85, -14.471], [-5.968, 7.789, -14.755], [-2.929, 13.361, -14.675], [-6.201, 10.991, -14.575], [0.727, 8.88, -13.572], [-2.666, 7.158, -13.085], [-0.58, 12.316, -13.027], [-1.773, 9.76, -12.639], [-2.237, 2.651, -12.182], [0.197, 1.158, -12.211], [1.724, 3.994, -12.075], [-5.658, 7.617, -12.001], [-3.672, 14.025, -11.656], [-4.415, 10.189, -11.707], [0.077, 6.272, -11.719], [-1.928, 11.447, -10.192], [-2.444, 7.27, -9.899], [0.173, 1.451, -9.31], [-1.788, 3.783, -9.71], [-5.854, 7.774, -9.195], [2.004, 8.117, -9.828], [1.835, 3.928, -9.097], [-4.361, 5.237, -9.526], [-4.236, 14.441, -8.85], [-4.173, 10.45, -8.794], [-0.062, 6.238, -8.681], [0.136, 10.179, -8.796], [-0.064, 12.241, -7.425], [-3.735, 8.298, -7.448], [-4.087, 12.476, -7.274], [0.005, -0.1, -7.308], [-0.182, 4.045, -7.161], [0.034, 8.273, -7.253], [-2.051, 12.447, -5.944], [-6.139, 8.277, -6.022], [2.051, 4.147, -5.933], [2.128, 8.3, -5.934], [-2.249, 4.167, -5.897], [-1.942, 8.324, -5.846], [-2.077, 10.385, -4.323], [-2.077, 14.54, -4.323], [-6.231, 10.385, -4.323], [2.077, 6.231, -4.323], [2.077, 10.385, -4.323], [-2.077, 6.231, -4.323], [0.0, 10.385, -2.726], [-4.154, 6.231, -2.726], [-4.154, 10.385, -2.726], [-4.154, 14.54, -2.726], [0.0, 2.077, -2.726], [0.0, 6.231, -2.726], [0.0, 12.462, -1.363], [-4.154, 8.308, -1.363], [-4.154, 12.462, -1.363], [0.0, 0.0, -1.363], [0.0, 4.154, -1.363], [0.0, 8.308, -1.363], [-2.077, 12.462, 0.0], [-6.231, 8.308, 0.0], [2.077, 4.154, 0.0], [2.077, 8.308, 0.0], [-2.077, 4.154, 0.0], [-2.077, 8.308, 0.0], [-2.077, 10.385, 1.597], [-2.077, 14.54, 1.597], [-6.231, 10.385, 1.597], [2.077, 6.231, 1.597], [2.077, 10.385, 1.597], [-2.077, 6.231, 1.597], [0.0, 10.385, 3.195], [-4.154, 6.231, 3.195], [-4.154, 10.385, 3.195], [-4.154, 14.54, 3.195], [0.0, 2.077, 3.195], [0.0, 6.231, 3.195], [0.0, 12.462, 4.557], [-4.154, 8.308, 4.557], [-4.154, 12.462, 4.557], [0.0, 0.0, 4.557], [0.0, 4.154, 4.557], [0.0, 8.308, 4.557], [-2.085, 12.414, 5.941], [-6.22, 8.393, 5.925], [2.111, 4.011, 5.909], [2.072, 8.502, 5.966], [-2.116, 4.093, 5.882], [-2.077, 8.357, 5.919], [2.263, 6.235, 7.202], [-6.106, 6.275, 7.436], [-2.194, 6.215, 7.415], [1.531, 10.562, 7.731], [-1.573, 10.341, 7.621], [-6.482, 10.349, 7.746], [0.098, 5.579, 8.732], [-3.973, 10.436, 9.222], [-4.052, 14.713, 9.266], [-4.119, 6.24, 9.374], [1.915, 8.198, 9.81], [-2.138, 12.507, 10.134], [-5.932, 12.641, 10.047], [-0.535, 1.644, 11.125], [-6.352, 8.626, 10.44], [-2.246, 3.943, 10.49], [-2.617, 8.733, 11.176], [-0.329, 10.667, 11.295], [-0.576, 6.605, 10.817], [-4.682, 10.736, 12.01], [1.553, 6.292, 12.164], [-4.642, 6.168, 12.256], [0.758, 3.124, 13.1], [-3.434, 4.037, 13.353], [1.187, 9.201, 13.157], [-2.224, 11.623, 13.565], [-1.378, 6.13, 13.428], [-4.598, 8.461, 14.298], [-1.666, 8.818, 14.177], [-5.332, 14.167, 14.521], [-0.467, 1.032, 14.69], [-5.025, 11.273, 14.608], [-2.462, 14.407, 14.166], [0.378, 5.0, 15.549], [-1.923, 3.458, 15.781], [-0.795, 10.357, 16.644], [-3.182, 15.567, 16.377], [-6.949, 10.482, 16.624], [-1.459, 7.103, 16.595], [-3.596, 12.192, 16.886], [2.253, 8.633, 16.956], [-4.689, 5.432, 16.319], [0.207, 4.754, 18.573], [-2.754, 9.554, 19.288], [-4.834, 14.538, 18.579], [1.342, 11.286, 19.148], [-5.559, 7.933, 18.552], [-5.49, 11.452, 20.002], [0.224, 8.143, 19.505], [-1.891, 12.85, 19.749], [-0.018, 1.182, 20.003], [-2.765, 6.156, 19.511]]}}], "notes_on_the_results": {"notes": ["in cells 1 and 2 the two interfaces together are rich in the semiconductor's anions, as the search could choose among a face's endings and add atoms; a real contact with fewer to draw on could have another barrier", "in cell 2 none of the contact's atoms is clear of the semiconductor's, so the Fermi level is the reacted layer's, which needn't be a metal", "at electron barriers under 0.17 eV the Fermi level is inside r²SCAN's own conduction band, whose electrons may hold the barrier up", "in all of its cells the two crystals have mixed, so the interface isn't abrupt: the barrier there is that of the mixed layer found, and not of the contact's own crystal and face, and the interface energy includes the heat of that reaction, as far as this thin cell and short search let it go", "the search could add or remove atoms at the chemical potentials given, as if from a reservoir, and the interface energy includes what that gained; had the two crystals been their only source, with pure elements left over or the alloy's proportions shifted, the same cells would give −3.43 J/m², or less if those elements reacted in turn", "along (001) this ordered alloy is a stack of pure planes, and the search tried only three of each face's four endings, so which parent compound's layer meets the contact, and a surplus of up to a plane, may come from that limit or from only a slight preference", "the calculated gap is 0.2 to 0.4 eV narrower than the measured one"]}, "run_times": ["structure search with the learned potential PET-MAD, 2 runs (81 to 144 atoms): 241 to 378 s each on 16 vCPUs (Intel Xeon).", "r²SCAN relaxation in our DFT code, 2 runs (81 to 144 atoms): 83 to 1,143 s each on 16 vCPUs (AMD EPYC).", "r²SCAN single point in our DFT code (81 atoms): 616 s on 16 vCPUs (AMD EPYC).", "r²SCAN single point in our DFT code (144 atoms): 120 s on 60 vCPUs (AMD EPYC)."]}